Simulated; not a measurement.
{"series": "dissociative adsorption, as the crystal changes (reaction: Si₂H₆(g) → Si₂H₅* + H*; face: (001)-2×1; cover of the other sites: none; strain: that of growth on Si; at the two atoms of one dimer (bare Si and bare Si))", "what_changes": "the crystal", "about": "These values are gathered from the members' own records, and the series may have further members that aren't given here. A pair of members is compared in the methods that have both. The methods disagree on it if two put it in opposite orders, each by more than any stated margin, and it's otherwise too close to tell if one is within that margin. Signs are counted likewise. A percentage is null where the mean size is within the margin. Agreement between methods doesn't show that they're right.", "quantities": [{"quantity": "the barrier from the lowest earlier minimum on the surface to the saddle, in eV", "methods_and_checks": ["Plane-wave PAW DFT on slabs in the DFT code, with no zero-point terms. A learned potential proposed the structures, r²SCAN+rVV10 converged them, and any other method is a single point on those. This sort of step missed our check against measurements. Against 3 measured activation energies of hydrides' and HCl's sticking on Si(001) and Ge(001), with zero-point terms added and the lowest of our mechanisms for each, r²SCAN+rVV10 was off by 0.33 eV on average (98% of their mean size), and too low in each. On the same structures the error was 0.26 eV (77%) in HSE06-D3(BJ), 0.21 eV (62%) in rev-vdW-DF2, 0.19 eV (57%) in RPBE. An apparent activation energy of sticking is only a rough measure of the saddle's energy from the gas. RPBE has no dispersion term, so can put a state that dispersion binds, as it does a large adsorbed molecule, far too high. The methods' agreement is therefore also counted without it."], "members": [{"member": "Si", "r²SCAN+rVV10": 0.17, "HSE06-D3(BJ)": 0.23, "rev-vdW-DF2": 0.26, "RPBE": 0.18}, {"member": "Si₀.₂₅Ge₀.₇₅", "r²SCAN+rVV10": 0.27, "HSE06-D3(BJ)": 0.34, "rev-vdW-DF2": 0.34, "RPBE": 0.19}, {"member": "Si₀.₅Ge₀.₅", "r²SCAN+rVV10": 0.15, "HSE06-D3(BJ)": 0.19, "rev-vdW-DF2": 0.23, "RPBE": 0.29}, {"member": "Si₀.₇₅Ge₀.₂₅", "r²SCAN+rVV10": 0.18, "HSE06-D3(BJ)": 0.24, "rev-vdW-DF2": 0.25, "RPBE": 0.15}], "agreement": {"margin": 0.03, "all methods but RPBE": {"on_each_member's_sign": {"agree": 4, "disagree": 0}, "on_each_pair's_order": {"agree": 3, "disagree": 0, "too_close_to_tell": 3}}, "all methods": {"on_each_member's_sign": {"agree": 4, "disagree": 0}, "on_each_pair's_order": {"agree": 1, "disagree": 3, "too_close_to_tell": 2}}, "HSE06-D3(BJ) against r²SCAN+rVV10": {"on_each_member's_sign": {"agree": 4, "disagree": 0}, "on_each_pair's_order": {"agree": 3, "disagree": 0, "too_close_to_tell": 3}, "mean_difference": 0.0575, "mean_absolute_difference_as_percent_of_the_mean_size": 29.9, "mean_absolute_difference_in_changes_between_members_as_percent_of_their_mean_size": 24.3}, "rev-vdW-DF2 against r²SCAN+rVV10": {"on_each_member's_sign": {"agree": 4, "disagree": 0}, "on_each_pair's_order": {"agree": 3, "disagree": 0, "too_close_to_tell": 3}, "mean_difference": 0.0775, "mean_absolute_difference_as_percent_of_the_mean_size": 40.3, "mean_absolute_difference_in_changes_between_members_as_percent_of_their_mean_size": 18.9}, "RPBE against r²SCAN+rVV10": {"on_each_member's_sign": {"agree": 4, "disagree": 0}, "on_each_pair's_order": {"agree": 1, "disagree": 1, "too_close_to_tell": 4}, "mean_difference": 0.01, "mean_absolute_difference_as_percent_of_the_mean_size": 33.8, "mean_absolute_difference_in_changes_between_members_as_percent_of_their_mean_size": 189.2}}}, {"quantity": "the largest rise on the whole way from the reactants to the products, any desorption included, in eV", "methods_and_checks": ["Plane-wave PAW DFT on slabs in the DFT code, with no zero-point terms. A learned potential proposed the structures, r²SCAN+rVV10 converged them, and any other method is a single point on those. This sort of step missed our check against measurements. Against 3 measured activation energies of hydrides' and HCl's sticking on Si(001) and Ge(001), with zero-point terms added and the lowest of our mechanisms for each, r²SCAN+rVV10 was off by 0.33 eV on average (98% of their mean size), and too low in each. On the same structures the error was 0.26 eV (77%) in HSE06-D3(BJ), 0.21 eV (62%) in rev-vdW-DF2, 0.19 eV (57%) in RPBE. An apparent activation energy of sticking is only a rough measure of the saddle's energy from the gas. RPBE has no dispersion term, so can put a state that dispersion binds, as it does a large adsorbed molecule, far too high. The methods' agreement is therefore also counted without it."], "members": [{"member": "Si", "r²SCAN+rVV10": 0.17, "HSE06-D3(BJ)": 0.23, "rev-vdW-DF2": 0.26, "RPBE": 0.31}, {"member": "Si₀.₂₅Ge₀.₇₅", "r²SCAN+rVV10": 0.27, "HSE06-D3(BJ)": 0.34, "rev-vdW-DF2": 0.34, "RPBE": 0.38}, {"member": "Si₀.₅Ge₀.₅", "r²SCAN+rVV10": 0.15, "HSE06-D3(BJ)": 0.19, "rev-vdW-DF2": 0.23, "RPBE": 0.39}, {"member": "Si₀.₇₅Ge₀.₂₅", "r²SCAN+rVV10": 0.18, "HSE06-D3(BJ)": 0.24, "rev-vdW-DF2": 0.25, "RPBE": 0.36}], "agreement": {"margin": 0.03, "all methods but RPBE": {"on_each_member's_sign": {"agree": 4, "disagree": 0}, "on_each_pair's_order": {"agree": 3, "disagree": 0, "too_close_to_tell": 3}}, "all methods": {"on_each_member's_sign": {"agree": 4, "disagree": 0}, "on_each_pair's_order": {"agree": 1, "disagree": 1, "too_close_to_tell": 4}}, "HSE06-D3(BJ) against r²SCAN+rVV10": {"on_each_member's_sign": {"agree": 4, "disagree": 0}, "on_each_pair's_order": {"agree": 3, "disagree": 0, "too_close_to_tell": 3}, "mean_difference": 0.0575, "mean_absolute_difference_as_percent_of_the_mean_size": 29.9, "mean_absolute_difference_in_changes_between_members_as_percent_of_their_mean_size": 24.3}, "rev-vdW-DF2 against r²SCAN+rVV10": {"on_each_member's_sign": {"agree": 4, "disagree": 0}, "on_each_pair's_order": {"agree": 3, "disagree": 0, "too_close_to_tell": 3}, "mean_difference": 0.0775, "mean_absolute_difference_as_percent_of_the_mean_size": 40.3, "mean_absolute_difference_in_changes_between_members_as_percent_of_their_mean_size": 18.9}, "RPBE against r²SCAN+rVV10": {"on_each_member's_sign": {"agree": 4, "disagree": 0}, "on_each_pair's_order": {"agree": 1, "disagree": 0, "too_close_to_tell": 5}, "mean_difference": 0.167, "mean_absolute_difference_as_percent_of_the_mean_size": 87.0, "mean_absolute_difference_in_changes_between_members_as_percent_of_their_mean_size": 116.2}}}, {"quantity": "the saddle's energy from the gas, in eV", "methods_and_checks": ["Plane-wave PAW DFT on slabs in the DFT code, with no zero-point terms. A learned potential proposed the structures, r²SCAN+rVV10 converged them, and any other method is a single point on those. This sort of step missed our check against measurements. Against 3 measured activation energies of hydrides' and HCl's sticking on Si(001) and Ge(001), with zero-point terms added and the lowest of our mechanisms for each, r²SCAN+rVV10 was off by 0.33 eV on average (98% of their mean size), and too low in each. On the same structures the error was 0.26 eV (77%) in HSE06-D3(BJ), 0.21 eV (62%) in rev-vdW-DF2, 0.19 eV (57%) in RPBE. An apparent activation energy of sticking is only a rough measure of the saddle's energy from the gas. RPBE has no dispersion term, so can put a state that dispersion binds, as it does a large adsorbed molecule, far too high. The methods' agreement is therefore also counted without it."], "members": [{"member": "Si", "r²SCAN+rVV10": -0.46, "HSE06-D3(BJ)": -0.6, "rev-vdW-DF2": -0.35, "RPBE": 0.31}, {"member": "Si₀.₂₅Ge₀.₇₅", "r²SCAN+rVV10": -0.37, "HSE06-D3(BJ)": -0.51, "rev-vdW-DF2": -0.21, "RPBE": 0.38}, {"member": "Si₀.₅Ge₀.₅", "r²SCAN+rVV10": -0.46, "HSE06-D3(BJ)": -0.58, "rev-vdW-DF2": -0.29, "RPBE": 0.39}, {"member": "Si₀.₇₅Ge₀.₂₅", "r²SCAN+rVV10": -0.42, "HSE06-D3(BJ)": -0.57, "rev-vdW-DF2": -0.3, "RPBE": 0.36}], "agreement": {"margin": 0.03, "all methods but RPBE": {"on_each_member's_sign": {"agree": 4, "disagree": 0}, "on_each_pair's_order": {"agree": 3, "disagree": 0, "too_close_to_tell": 3}}, "all methods": {"on_each_member's_sign": {"agree": 0, "disagree": 4}, "on_each_pair's_order": {"agree": 1, "disagree": 0, "too_close_to_tell": 5}}, "HSE06-D3(BJ) against r²SCAN+rVV10": {"on_each_member's_sign": {"agree": 4, "disagree": 0}, "on_each_pair's_order": {"agree": 3, "disagree": 0, "too_close_to_tell": 3}, "mean_difference": -0.137, "mean_absolute_difference_as_percent_of_the_mean_size": 32.2, "mean_absolute_difference_in_changes_between_members_as_percent_of_their_mean_size": 29.0}, "rev-vdW-DF2 against r²SCAN+rVV10": {"on_each_member's_sign": {"agree": 4, "disagree": 0}, "on_each_pair's_order": {"agree": 4, "disagree": 0, "too_close_to_tell": 2}, "mean_difference": 0.14, "mean_absolute_difference_as_percent_of_the_mean_size": 32.7, "mean_absolute_difference_in_changes_between_members_as_percent_of_their_mean_size": 71.0}, "RPBE against r²SCAN+rVV10": {"on_each_member's_sign": {"agree": 0, "disagree": 4}, "on_each_pair's_order": {"agree": 2, "disagree": 0, "too_close_to_tell": 4}, "mean_difference": 0.788, "mean_absolute_difference_as_percent_of_the_mean_size": 184.2, "mean_absolute_difference_in_changes_between_members_as_percent_of_their_mean_size": 100.0}}}, {"quantity": "the adsorption energy, in eV", "methods_and_checks": ["Plane-wave PAW DFT on slabs in the DFT code, with no zero-point terms. A learned potential proposed the structures, r²SCAN+rVV10 converged them, and any other method is a single point on those. This sort of step missed our check against measurements. Against 3 measured activation energies of hydrides' and HCl's sticking on Si(001) and Ge(001), with zero-point terms added and the lowest of our mechanisms for each, r²SCAN+rVV10 was off by 0.33 eV on average (98% of their mean size), and too low in each. On the same structures the error was 0.26 eV (77%) in HSE06-D3(BJ), 0.21 eV (62%) in rev-vdW-DF2, 0.19 eV (57%) in RPBE. An apparent activation energy of sticking is only a rough measure of the saddle's energy from the gas. RPBE has no dispersion term, so can put a state that dispersion binds, as it does a large adsorbed molecule, far too high. The methods' agreement is therefore also counted without it."], "members": [{"member": "Si", "r²SCAN+rVV10": -0.63, "HSE06-D3(BJ)": -0.83, "rev-vdW-DF2": -0.61, "RPBE": 0.14}, {"member": "Si₀.₂₅Ge₀.₇₅", "r²SCAN+rVV10": -0.64, "HSE06-D3(BJ)": -0.84, "rev-vdW-DF2": -0.55, "RPBE": 0.19}, {"member": "Si₀.₅Ge₀.₅", "r²SCAN+rVV10": -0.6, "HSE06-D3(BJ)": -0.77, "rev-vdW-DF2": -0.51, "RPBE": 0.1}, {"member": "Si₀.₇₅Ge₀.₂₅", "r²SCAN+rVV10": -0.6, "HSE06-D3(BJ)": -0.81, "rev-vdW-DF2": -0.55, "RPBE": 0.21}], "agreement": {"margin": 0.03, "all methods but RPBE": {"on_each_member's_sign": {"agree": 4, "disagree": 0}, "on_each_pair's_order": {"agree": 1, "disagree": 0, "too_close_to_tell": 5}}, "all methods": {"on_each_member's_sign": {"agree": 0, "disagree": 4}, "on_each_pair's_order": {"agree": 0, "disagree": 3, "too_close_to_tell": 3}}, "HSE06-D3(BJ) against r²SCAN+rVV10": {"on_each_member's_sign": {"agree": 4, "disagree": 0}, "on_each_pair's_order": {"agree": 1, "disagree": 0, "too_close_to_tell": 5}, "mean_difference": -0.195, "mean_absolute_difference_as_percent_of_the_mean_size": 31.6, "mean_absolute_difference_in_changes_between_members_as_percent_of_their_mean_size": null}, "rev-vdW-DF2 against r²SCAN+rVV10": {"on_each_member's_sign": {"agree": 4, "disagree": 0}, "on_each_pair's_order": {"agree": 1, "disagree": 0, "too_close_to_tell": 5}, "mean_difference": 0.0625, "mean_absolute_difference_as_percent_of_the_mean_size": 10.1, "mean_absolute_difference_in_changes_between_members_as_percent_of_their_mean_size": null}, "RPBE against r²SCAN+rVV10": {"on_each_member's_sign": {"agree": 0, "disagree": 4}, "on_each_pair's_order": {"agree": 0, "disagree": 1, "too_close_to_tell": 5}, "mean_difference": 0.777, "mean_absolute_difference_as_percent_of_the_mean_size": 125.9, "mean_absolute_difference_in_changes_between_members_as_percent_of_their_mean_size": null}}}, {"quantity": "the reaction energy, in eV", "methods_and_checks": ["Plane-wave PAW DFT on slabs in the DFT code, with no zero-point terms. A learned potential proposed the structures, r²SCAN+rVV10 converged them, and any other method is a single point on those. This sort of step missed our check against measurements. Against 3 measured activation energies of hydrides' and HCl's sticking on Si(001) and Ge(001), with zero-point terms added and the lowest of our mechanisms for each, r²SCAN+rVV10 was off by 0.33 eV on average (98% of their mean size), and too low in each. On the same structures the error was 0.26 eV (77%) in HSE06-D3(BJ), 0.21 eV (62%) in rev-vdW-DF2, 0.19 eV (57%) in RPBE. An apparent activation energy of sticking is only a rough measure of the saddle's energy from the gas. RPBE has no dispersion term, so can put a state that dispersion binds, as it does a large adsorbed molecule, far too high. The methods' agreement is therefore also counted without it."], "members": [{"member": "Si", "r²SCAN+rVV10": -2.54, "HSE06-D3(BJ)": -2.69, "rev-vdW-DF2": -2.3, "RPBE": -1.59}, {"member": "Si₀.₂₅Ge₀.₇₅", "r²SCAN+rVV10": -2.5, "HSE06-D3(BJ)": -2.64, "rev-vdW-DF2": -2.17, "RPBE": -1.48}, {"member": "Si₀.₅Ge₀.₅", "r²SCAN+rVV10": -2.55, "HSE06-D3(BJ)": -2.69, "rev-vdW-DF2": -2.23, "RPBE": -1.5}, {"member": "Si₀.₇₅Ge₀.₂₅", "r²SCAN+rVV10": -2.47, "HSE06-D3(BJ)": -2.63, "rev-vdW-DF2": -2.22, "RPBE": -1.5}], "agreement": {"margin": 0.03, "all methods but RPBE": {"on_each_member's_sign": {"agree": 4, "disagree": 0}, "on_each_pair's_order": {"agree": 3, "disagree": 0, "too_close_to_tell": 3}}, "all methods": {"on_each_member's_sign": {"agree": 4, "disagree": 0}, "on_each_pair's_order": {"agree": 2, "disagree": 0, "too_close_to_tell": 4}}, "HSE06-D3(BJ) against r²SCAN+rVV10": {"on_each_member's_sign": {"agree": 4, "disagree": 0}, "on_each_pair's_order": {"agree": 4, "disagree": 0, "too_close_to_tell": 2}, "mean_difference": -0.147, "mean_absolute_difference_as_percent_of_the_mean_size": 5.9, "mean_absolute_difference_in_changes_between_members_as_percent_of_their_mean_size": 25.0}, "rev-vdW-DF2 against r²SCAN+rVV10": {"on_each_member's_sign": {"agree": 4, "disagree": 0}, "on_each_pair's_order": {"agree": 3, "disagree": 0, "too_close_to_tell": 3}, "mean_difference": 0.285, "mean_absolute_difference_as_percent_of_the_mean_size": 11.3, "mean_absolute_difference_in_changes_between_members_as_percent_of_their_mean_size": 121.4}, "RPBE against r²SCAN+rVV10": {"on_each_member's_sign": {"agree": 4, "disagree": 0}, "on_each_pair's_order": {"agree": 2, "disagree": 0, "too_close_to_tell": 4}, "mean_difference": 0.998, "mean_absolute_difference_as_percent_of_the_mean_size": 39.7, "mean_absolute_difference_in_changes_between_members_as_percent_of_their_mean_size": 125.0}}}]}